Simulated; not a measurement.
{"formula": "La2Ni9Al", "space_group": "Cmmm", "property": "plasma frequency and Fermi velocity", "method": {"name": "r²SCAN", "program": "The DFT code and BoltzTraP2 26.3.1", "known_error": "In our tests on 28 metals, its plasma frequencies missed the measured ones by 13% in the median and were mostly too high, most of all in the magnets Fe and FeSn, at 1.7 and 2.6 times the measured."}, "notes": ["BoltzTraP2 interpolated the bands from 545 irreducible k-points. The sums over the Fermi surface are at 300 K, without spin–orbit coupling. The plasma frequency is Drude's, unscreened. All electrons are taken to have one mean free path λ, which isn't calculated. Correlations that make electrons heavier are left out.", "These are the figures of the magnetic order that is given, and can change much with that order."], "caution": "The crystal's structure or ground state is in some doubt; see the notes after the results.", "values": {"plasma_frequency_eV": 2.95, "rms_fermi_velocity_1e5_m_per_s": 2.62, "resistivity_times_mean_free_path_1e-16_ohm_m2": 16.8, "lowest_plasma_frequency_eV": 2.84, "highest_plasma_frequency_eV": 3.12, "resistivity_times_mean_free_path_along_best_axis_1e-16_ohm_m2": 16.2, "resistivity_times_mean_free_path_along_worst_axis_1e-16_ohm_m2": 17.9, "spin_polarisation_of_current_percent": 21}, "structure": {"cell": {"a": 5.027, "b": 8.545, "c": 7.983}, "sites": [["La", "4k", 0, 0, 0.2355], ["Ni", "2b", 0.5, 0, 0], ["Ni", "4e", 0.25, 0.25, 0], ["Ni", "4f", 0.25, 0.25, 0.5], ["Ni", "8n", 0, 0.331, 0.2495], ["Al", "2c", 0.5, 0, 0.5]], "relaxed_in": "r²SCAN", "starting_structure": "a calculated one from the Materials Project"}, "ground_state": {"method": "r²SCAN", "program": "dft", "energy_above_hull_meV_per_atom": 4, "magnetic_order": "ferromagnetic"}, "notes_on_the_results": {"notes": ["The plasma frequency is 3.12 eV along b, 2.89 along a and 2.84 along c, with a root mean square of 2.95.", "The resistivity times λ is 16.2 × 10⁻¹⁶ Ω m² along b, 16.3 along a and 17.9 along c, with a harmonic mean of 16.8.", "The mean plasma frequency is 2.30 eV for the majority spin and 1.85 eV for the minority spin, which add in squares. In these sums the two spins have 0.21 and 0.49 states per eV and atom, with root-mean-square velocities of 3.74 and 1.96 × 10⁵ m/s. With one relaxation time, the current's spin polarisation is 21%, in favour of the majority spin.", "The remaining notes are on the crystal's structure and ground state.", "DFT often gives a metal weak moments that the real one lacks, so this one's may not be real."]}, "run_times": {"this_property": ["r²SCAN single point with band energies, 6 runs (12 atoms, 480 k-points, spin-polarised): from 25 s (bands at 93 k-points) to 60 s (bands at 320 k-points) on 16 vCPUs (AMD EPYC), summing to 4.2 min.", "BoltzTraP2, band interpolation and Boltzmann transport, 3 runs (12 atoms): from 7 s (20 bands, 93 irreducible k-points) to 8 s (22 bands, 545 irreducible k-points) on 4 vCPUs (Intel Xeon), summing to 22 s.", "Together these used 69 vCPU-minutes."]}}